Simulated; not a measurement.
{"formula": "RhPb", "space_group": "P6/mmm", "property": "electric field gradients and quadrupole couplings", "method": {"name": "r²SCAN", "program": "dft", "known_error": "In our tests on 74 crystals, 83 quadrupole couplings of various elements lay typically 10% from the measured ones, and within 25% four times in five, though small ones can be far off."}, "notes": ["The gradients are for atoms at rest. Vzz is the tensor's principal value of largest size. A site's number counts its element's sites in the structure's order.", "Spin–orbit coupling is left out, which can move the gradients at and beside Pb. In our tests it moved some heavy elements' by next to nothing, and Bi's in Bi₂Se₃ by over half.", "We haven't compared a gradient at Pb1 and Pb2 with measurement, so the known error doesn't cover it.", "The remaining notes are on the crystal's structure and ground state.", "A real form can lie above another if it is made at high pressure or temperature. DFT can also misrank two forms, as r²SCAN puts rutile above anatase, and hcp Co above bcc."], "caution": "Some of these results are doubtful; see the notes after them.", "structure": {"cell": {"a": 5.705, "c": 4.458}, "sites": [["Rh", "3f", 0.5, 0, 0], ["Pb", "1a", 0, 0, 0], ["Pb", "2d", "1/3", "2/3", 0.5]], "relaxed_in": "r²SCAN", "starting_structure": "a measured one from the Crystallography Open Database"}, "values": {"sites": {"Rh": {"Vzz_1e21_V_per_m2": 5.25, "asymmetry": 0.69}, "Pb1": {"Vzz_1e21_V_per_m2": 91.4, "asymmetry": 0.0, "Vzz_axis": "along c"}, "Pb2": {"Vzz_1e21_V_per_m2": -51.8, "asymmetry": 0.0, "Vzz_axis": "along c"}}}, "ground_state": {"method": "r²SCAN", "program": "dft", "energy_above_hull_meV_per_atom": 9, "magnetic_order": "none"}, "notes_on_the_results": {"notes": ["By Löwdin's projections, Pb1's p orbital along the axis of Vzz holds 0.48 electrons, and the two across it 0.90 each on average; Pb2's p orbital along the axis of Vzz holds 0.98 electrons, and the two across it 0.75 each on average. These counts move charge from anions to cations, so they compare only between sites with like neighbours, and to about 0.03 electron. In our tests such counts followed large changes of a gradient, but not always those of about 10%.", "At Rh, a coarser mesh of k-points may change the gradient by up to a quarter, or by 0.04 × 10²¹ V/m² where it is small.", "The remaining notes are on the crystal's structure and ground state.", "The crystal lies 9 meV per atom above another structure of this formula, one from our own calculations in space group P-62m."]}, "run_times": {"this_property": ["r²SCAN single point with electric field gradients (6 atoms, 4,050 k-points): 9 s on 16 vCPUs (AMD EPYC).", "r²SCAN single point with electric field gradients (6 atoms, 1,694 k-points): 14 s on 4 vCPUs (AMD EPYC).", "r²SCAN single point (6 atoms, 891 k-points): 9 s on 4 vCPUs (AMD EPYC).", "Together these used 3.9 vCPU-minutes."]}}